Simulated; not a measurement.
{"material": "amorphous SiO₂/largely crystalline HfO₂ with an oxide layer of 75% Ho and 25% U", "family": "dipole layers between amorphous silica and largely crystalline hafnia", "design": {"dopant": "U", "codopant": "Ho", "share": 75}, "added_cations_1e14_per_cm2": {"Ho": 5.44, "U": 1.81}, "method": "Learned potentials made this structure. NEP89 quenched the two films, and PET-MAD relaxed them, and then, with every mass set to 25 u, melted the middle of the stack at 5000 K, held it at 3200 K for 4.5 ps, cooled it to 1400 K in 9 ps and then to 100 K, and relaxed it. r²SCAN in our DFT code at 500 eV (PAW, Γ point, dipole correction) then relaxed it for up to 12 steps, towards 0.12 eV/Å. Atoms tagged 0 stayed where the potentials put them, and those tagged 2 moved as one body. The undoped stacks' and crystalline oxides' values were calculated beforehand in our DFT code, with the same PAW files. A threshold shift is the vacuum step of a blank, which is the same stack with a layer of HfO₂, less this stack's. The learned potential is poor for open 4f shells, so it melted Y in place of Ho, and only the DFT relaxation tells the two apart. There Ho is trivalent, with its 4f electrons held in the core, so their levels are left out of the gap.", "check_against_measurements": "This method missed its check: for six elements, differences between mean shifts were 0.32 V off, where 0.25 was allowed and predicting no change gives 0.44. That supports a large change's direction, and not its size. The other quantities are unchecked. No measured shift was compared for Ho. No measured shift was compared for U.", "limits": "There is no silicon channel, gate metal or fixed charge, and the layer was put at the interface by hand. The potentials have no explicit long-range electrostatics. PET-MAD's energies favour large dipoles more than r²SCAN's do, so it probably exaggerates differences between layers. The slab's free faces can set its gap. The melt's height is fixed by an assumed volume for each oxide, which the added thickness mostly repeats.", "note": "This is one small glass. Its step scatters from glass to glass by 0.6 to 1.2 V, depending on the layer, so only the mean of many is a prediction. A state's shares are as our DFT code divides it among the atoms, and another division would give other shares.", "caution": "Some of these results are doubtful; see the notes after them.", "zero_of_the_shifts": "The blank only adds HfO₂ to HfO₂, which should shift nothing, yet its vacuum step lies 0.26 ± 0.05 V from that of the stack with no layer, for an unknown cause. So the zero of these shifts is unsure by about that much, and those from the blank were mostly more negative than the measured ones. This layer's mean shift is negative from the blank and positive from the stack with no layer, so the calculation doesn't show which way it moves a threshold.", "threshold_shift_of_all_cells_V": {"mean": -0.225, "standard_error": 0.073, "cells": 126, "mean_from_the_stack_with_no_layer": 0.042}, "left_out_of_the_mean_because": "the gap was under 0.2 eV", "r2SCAN": {"vacuum_step_hafnia_less_silica_eV": -1.543, "slab_gap_eV": 0.041, "highest_filled_state_shares": {"O": 0.94, "Si": 0.05, "Hf": 0.0, "Ho": 0.0, "U": 0.0}, "lowest_empty_state_shares": {"O": 0.1, "Si": 0.0, "Hf": 0.0, "Ho": 0.0, "U": 0.89}, "threshold_shift_V": 0.593, "largest_force_left_eV_per_angstrom": 0.102, "dopants": {"Ho": {"effective_coordination_number": 6.06, "oxygen_bond_angstrom": 2.296, "share_of_its_oxygens_on_Si": 0.39, "share_of_its_oxygens_on_Hf": 0.57}, "U": {"effective_coordination_number": 3.91, "oxygen_bond_angstrom": 2.003, "share_of_its_oxygens_on_Si": 0.11, "share_of_its_oxygens_on_Hf": 0.33}}, "Si_O_Si_bridges": 43, "oxygens_on_one_Si": 10, "O_O_bonds": 0}, "structure_from_the_learned_potentials": {"cell_angstrom": [10.5, 10.5, 30.0], "elements": "O O O O Si O O Si O O O Si O O Si O O Si O O O O O O O O O O Si O Si O Si O O Si O Si O O O O Si O Si O O Si O O Si Si Si O O Si O O O O O Si Si O Si Si O Si Si Si O O O O O O O O O O Hf Hf Hf Hf Hf O Hf O O Hf Hf O O O O O O O O Hf O O O Hf Hf O Hf O O Hf Hf O Hf O O Hf O O O O O O Hf O O Hf Hf Hf O O Hf Hf Hf O Hf O O O O O O O O O O Ho O O O O O U Ho U O Ho O O O Ho O O O O O Ho Ho", "tags": "01000010101100001000110010110110011101110110101010101000111111100011011021212121222121112212122222112212122111122221211112211211211122221111122111111111111111111111111", "positions_angstrom": [[1.927, 1.31, 7.894], [8.148, 7.44, 12.362], [3.949, 4.829, 6.122], [0.362, 1.265, 5.773], [1.901, 1.433, 6.261], [4.692, 8.739, 5.638], [9.84, 9.105, 16.663], [2.369, 4.428, 6.252], [0.988, 1.486, 12.78], [0.579, 6.617, 7.696], [1.053, 6.09, 12.095], [5.094, 5.363, 12.731], [9.398, 4.539, 7.474], [5.057, 4.369, 8.323], [8.849, 8.543, 6.318], [2.846, 0.21, 5.746], [0.747, 0.869, 15.499], [0.757, 1.27, 9.01], [10.086, 7.746, 5.597], [2.122, 8.178, 6.117], [7.277, 7.444, 14.926], [8.9, 4.953, 11.854], [7.41, 8.107, 5.685], [7.438, 3.297, 8.699], [5.323, 1.709, 7.99], [5.612, 6.641, 6.932], [4.836, 7.866, 9.784], [2.35, 7.26, 10.266], [5.364, 5.053, 6.892], [8.592, 9.742, 13.314], [4.474, 2.543, 11.62], [6.166, 9.104, 7.756], [8.04, 3.655, 7.222], [2.943, 2.282, 11.243], [0.38, 5.279, 9.804], [8.865, 7.979, 9.503], [9.86, 1.13, 8.206], [1.211, 1.939, 14.344], [4.891, 1.073, 12.356], [0.593, 2.511, 10.129], [2.357, 2.89, 5.699], [8.249, 9.216, 10.442], [7.876, 6.072, 11.421], [6.804, 4.389, 6.411], [1.462, 1.645, 11.231], [1.598, 4.3, 7.708], [3.796, 9.039, 11.838], [5.981, 8.136, 6.449], [6.353, 9.55, 12.259], [1.528, 5.65, 5.498], [4.986, 10.119, 11.558], [9.491, 1.085, 6.618], [5.795, 2.958, 8.803], [8.904, 10.156, 6.167], [3.611, 9.394, 7.944], [0.962, 7.053, 6.179], [4.518, 3.784, 12.71], [10.32, 7.776, 10.222], [7.972, 6.652, 9.9], [1.308, 0.295, 10.274], [5.471, 2.881, 10.446], [7.904, 9.029, 12.027], [3.754, 7.607, 10.969], [8.875, 8.168, 7.892], [4.966, 9.235, 8.835], [0.256, 5.11, 8.212], [6.414, 5.506, 11.838], [1.074, 6.293, 13.664], [3.306, 9.262, 6.345], [0.894, 6.61, 10.562], [5.153, 10.376, 9.988], [8.444, 2.309, 6.398], [2.504, 6.588, 24.44], [4.314, 0.4, 18.284], [2.5, 1.339, 24.443], [8.264, 0.705, 18.276], [6.002, 9.028, 24.499], [1.055, 3.194, 19.79], [4.249, 1.379, 22.489], [7.638, 5.082, 18.833], [9.502, 5.217, 22.969], [4.252, 2.632, 24.073], [0.753, 7.881, 24.07], [9.619, 4.153, 19.343], [7.751, 7.881, 24.07], [6.46, 7.724, 17.573], [2.628, 7.726, 15.567], [9.546, 0.042, 20.806], [7.751, 1.381, 22.488], [0.752, 2.631, 24.071], [0.601, 1.294, 20.347], [2.502, 9.029, 24.502], [5.726, 2.242, 15.412], [0.754, 4.102, 22.682], [0.748, 1.38, 22.487], [2.502, 3.78, 24.5], [9.501, 6.585, 24.441], [7.749, 6.631, 22.486], [5.913, 5.311, 20.85], [9.754, 0.57, 16.976], [6.0, 6.588, 24.441], [9.502, 3.777, 24.494], [2.265, 5.653, 14.6], [2.504, 10.467, 22.974], [10.165, 7.479, 17.925], [6.002, 1.339, 24.443], [6.002, 5.218, 22.97], [6.0, 0.262, 20.803], [9.288, 5.352, 20.876], [7.713, 6.669, 20.366], [4.307, 1.162, 20.175], [7.752, 9.354, 22.683], [6.002, 10.468, 22.973], [9.502, 9.025, 24.494], [6.002, 3.779, 24.497], [7.822, 1.036, 20.218], [4.25, 6.629, 22.484], [6.089, 7.804, 20.364], [2.654, 5.545, 20.822], [0.818, 0.777, 18.295], [6.531, 2.436, 19.222], [4.252, 4.102, 22.683], [4.252, 7.88, 24.071], [0.532, 5.467, 18.539], [3.677, 8.269, 19.086], [7.752, 2.632, 24.071], [4.701, 8.877, 17.597], [5.671, 4.246, 19.193], [4.252, 9.352, 22.684], [5.679, 4.382, 17.085], [2.415, 4.528, 19.131], [4.316, 6.9, 20.399], [9.504, 10.467, 22.971], [0.756, 9.354, 22.684], [2.502, 5.217, 22.97], [7.751, 4.104, 22.682], [3.11, 9.518, 16.33], [4.4, 7.234, 16.261], [9.548, 3.301, 17.405], [1.408, 7.084, 16.866], [6.024, 10.013, 15.344], [9.502, 1.335, 24.443], [0.751, 6.628, 22.486], [3.933, 3.066, 19.606], [2.464, 3.767, 17.069], [8.87, 3.909, 13.646], [10.143, 5.855, 14.322], [5.264, 5.505, 14.33], [7.499, 2.142, 13.164], [9.054, 7.805, 19.474], [8.366, 1.304, 15.625], [6.75, 0.792, 14.249], [0.494, 4.741, 16.312], [6.706, 6.205, 16.27], [1.163, 7.9, 14.054], [2.594, 1.092, 16.932], [9.103, 6.491, 16.685], [0.297, 3.267, 14.537], [9.232, 2.478, 20.321], [9.334, 8.027, 14.691], [7.706, 4.549, 15.421], [4.065, 6.437, 12.066], [2.764, 2.161, 14.794], [2.488, 0.496, 20.714], [4.189, 5.61, 18.811], [7.383, 2.775, 16.983], [4.078, 3.894, 15.345]]}, "structure_after_r2SCAN": {"cell_angstrom": [10.5, 10.5, 30.0], "elements": "O O O O Si O O Si O O O Si O O Si O O Si O O O O O O O O O O Si O Si O Si O O Si O Si O O O O Si O Si O O Si O O Si Si Si O O Si O O O O O Si Si O Si Si O Si Si Si O O O O O O O O O O Hf Hf Hf Hf Hf O Hf O O Hf Hf O O O O O O O O Hf O O O Hf Hf O Hf O O Hf Hf O Hf O O Hf O O O O O O Hf O O Hf Hf Hf O O Hf Hf Hf O Hf O O O O O O O O O O Ho O O O O O U Ho U O Ho O O O Ho O O O O O Ho Ho", "tags": "01000010101100001000110010110110011101110110101010101000111111100011011021212121222121112212122222112212122111122221211112211211211122221111122111111111111111111111111", "positions_angstrom": [[1.927, 1.31, 7.894], [8.114, 7.495, 12.314], [3.949, 4.829, 6.122], [0.362, 1.265, 5.773], [1.901, 1.433, 6.261], [4.692, 8.739, 5.638], [9.691, 9.304, 16.42], [2.369, 4.428, 6.252], [0.877, 1.596, 12.687], [0.579, 6.617, 7.696], [1.059, 6.127, 11.996], [5.023, 5.436, 12.632], [9.398, 4.539, 7.474], [5.057, 4.369, 8.323], [8.849, 8.543, 6.318], [2.846, 0.21, 5.746], [0.624, 1.027, 15.328], [0.757, 1.27, 9.01], [10.086, 7.746, 5.597], [2.122, 8.178, 6.117], [7.165, 7.626, 14.771], [8.831, 4.98, 11.826], [7.41, 8.107, 5.685], [7.438, 3.297, 8.699], [5.345, 1.721, 7.949], [5.612, 6.641, 6.932], [4.827, 7.875, 9.772], [2.296, 7.329, 10.142], [5.364, 5.053, 6.892], [8.505, 9.838, 13.232], [4.435, 2.584, 11.582], [6.166, 9.104, 7.756], [8.04, 3.655, 7.222], [2.898, 2.376, 11.213], [0.336, 5.304, 9.792], [8.812, 8.012, 9.492], [9.86, 1.13, 8.206], [1.118, 2.106, 14.212], [4.784, 1.092, 12.322], [0.586, 2.56, 10.05], [2.357, 2.89, 5.699], [8.163, 9.252, 10.396], [7.833, 6.114, 11.384], [6.804, 4.389, 6.411], [1.431, 1.727, 11.179], [1.598, 4.3, 7.708], [3.704, 9.063, 11.782], [5.981, 8.136, 6.449], [6.252, 9.551, 12.236], [1.528, 5.65, 5.498], [4.902, 10.138, 11.527], [9.491, 1.085, 6.618], [5.799, 2.955, 8.784], [8.904, 10.156, 6.167], [3.611, 9.394, 7.944], [0.962, 7.053, 6.179], [4.482, 3.848, 12.65], [10.263, 7.823, 10.217], [7.932, 6.678, 9.862], [1.299, 0.336, 10.285], [5.456, 2.873, 10.422], [7.813, 9.08, 11.978], [3.68, 7.644, 10.892], [8.875, 8.168, 7.892], [4.966, 9.235, 8.835], [0.256, 5.11, 8.212], [6.351, 5.593, 11.767], [1.019, 6.393, 13.544], [3.306, 9.262, 6.345], [0.858, 6.664, 10.485], [5.122, 10.394, 9.969], [8.444, 2.309, 6.398], [2.272, 6.947, 24.126], [4.161, 0.708, 18.019], [2.268, 1.697, 24.129], [8.06, 1.019, 17.968], [5.769, 9.387, 24.184], [0.855, 3.486, 19.53], [4.016, 1.737, 22.174], [7.408, 5.434, 18.482], [9.27, 5.576, 22.654], [4.02, 2.99, 23.758], [0.521, 8.239, 23.756], [9.442, 4.451, 19.086], [7.518, 8.24, 23.756], [6.375, 7.959, 17.371], [2.555, 7.965, 15.356], [9.324, 0.348, 20.494], [7.519, 1.74, 22.174], [0.52, 2.989, 23.757], [0.382, 1.592, 20.061], [2.27, 9.387, 24.188], [5.623, 2.419, 15.213], [0.521, 4.461, 22.368], [0.516, 1.738, 22.172], [2.27, 4.138, 24.186], [9.268, 6.944, 24.126], [7.517, 6.989, 22.171], [5.709, 5.665, 20.538], [9.592, 0.748, 16.725], [5.768, 6.946, 24.126], [9.27, 4.135, 24.179], [2.199, 5.786, 14.503], [2.272, 10.826, 22.659], [10.068, 7.713, 17.722], [5.769, 1.697, 24.129], [5.769, 5.576, 22.655], [5.788, 0.586, 20.508], [9.035, 5.688, 20.558], [7.492, 7.025, 20.031], [4.085, 1.454, 19.916], [7.519, 9.712, 22.368], [5.77, 10.826, 22.658], [9.27, 9.384, 24.18], [5.77, 4.138, 24.183], [7.613, 1.347, 19.927], [4.017, 6.987, 22.169], [5.874, 8.166, 20.073], [2.439, 5.897, 20.514], [0.625, 1.03, 18.041], [6.391, 2.764, 18.95], [4.019, 4.46, 22.369], [4.019, 8.238, 23.756], [0.389, 5.741, 18.298], [3.532, 8.585, 18.735], [7.52, 2.99, 23.757], [4.642, 9.198, 17.3], [5.474, 4.539, 18.921], [4.02, 9.71, 22.37], [5.499, 4.579, 16.836], [2.248, 4.797, 18.884], [4.116, 7.222, 20.078], [9.271, 10.825, 22.656], [0.523, 9.712, 22.37], [2.27, 5.575, 22.656], [7.519, 4.462, 22.367], [3.009, 9.78, 16.059], [4.355, 7.524, 16.016], [9.368, 3.634, 17.17], [1.324, 7.376, 16.663], [5.995, 10.237, 15.382], [9.27, 1.693, 24.129], [0.519, 6.986, 22.172], [3.76, 3.363, 19.385], [2.302, 3.969, 16.867], [8.754, 3.919, 13.59], [10.077, 5.973, 14.185], [5.148, 5.662, 14.219], [7.348, 2.224, 12.956], [8.883, 8.129, 19.189], [8.314, 1.644, 15.358], [6.655, 0.937, 14.129], [0.369, 4.964, 16.12], [6.58, 6.405, 16.099], [1.075, 8.017, 13.859], [2.432, 1.297, 16.738], [9.019, 6.726, 16.463], [0.226, 3.44, 14.405], [9.032, 2.78, 20.043], [9.274, 8.103, 14.538], [7.581, 4.766, 15.234], [3.958, 6.45, 11.952], [2.667, 2.312, 14.658], [2.269, 0.78, 20.42], [4.001, 5.9, 18.506], [7.24, 3.001, 16.78], [3.935, 4.068, 15.193]]}, "notes_on_the_results": {"known_limit": "Where our DFT code holds a lanthanide's 4f shell in the core, it uses pslibrary's PAW files with an added f projector. That projector was set by agreement with VASP, so a repeat in VASP isn't wholly independent. "}, "run_times": ["melt and quench of 2 cells with the learned potential PET-MAD, 64 runs (167 atoms): 2,405 to 5,706 s each on 4 vCPUs (AMD EPYC, Intel Xeon).", "r²SCAN relaxation in our DFT code, 128 runs (167 atoms): 357 to 2,439 s each on 16 vCPUs (AMD EPYC, Intel Xeon).", "HSE06 single point in our DFT code, 4 runs (167 atoms): 671 to 1,507 s each on 16 vCPUs (AMD EPYC, Intel Xeon)."]}